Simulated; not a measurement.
{"formula": "Na4SrF6", "space_group": "R-3c", "property": "spin–orbit splittings at the band edges", "method": {"name": "r²SCAN with spin–orbit coupling", "program": "dft", "known_error": "In our tests on 11 semiconductors with no atom heavier than tellurium, r²SCAN's split-off energies were typically 5% under the measured ones (in Carrier and Wei, arXiv:cond-mat/0403409), while its gaps are usually too narrow, and its spin splittings have had only one test against measurement (Sakano et al., arXiv:1205.3005)."}, "notes": ["The bands, and so the gap, were made self-consistent with spin–orbit coupling, with no atom moved.", "The crystal has an inversion, which with time reversal keeps every level twofold, so no band's spins are split.", "The remaining notes are on the crystal's structure and ground state.", "The gap of a halide in r²SCAN is typically 25 to 35% too narrow, by our tests."], "caution": "The crystal's structure or ground state is in some doubt; see the notes after the results.", "values": {"r²SCAN_gap_without_the_coupling_eV": 5.53, "r²SCAN_gap_with_the_coupling_eV": 5.51, "valence_top_at": "Γ", "conduction_bottom_at": "Γ", "valence_spin_splitting_meV": 0, "valence_spin_splitting_coefficient_α_eV_Å": 0, "conduction_spin_splitting_meV": 0, "conduction_spin_splitting_coefficient_α_eV_Å": 0}, "structure": {"cell": {"a": 10.473, "c": 12.281}, "sites": [["Na", "6a", 0, 0, 0.25], ["Na", "18e", 0.276, 0, 0.25], ["Sr", "6b", 0, 0, 0], ["F", "36f", 0.1125, 0.1926, 0.3699]], "relaxed_in": "r²SCAN", "starting_structure": "a guess, made by putting other elements into a known structure and scaling its cell"}, "ground_state": {"method": "r²SCAN", "program": "dft", "energy_above_hull_meV_per_atom": 225, "magnetic_order": "none"}, "notes_on_the_results": {"notes": ["Without the coupling, neither edge is a threefold level that lies clear of the other bands, so no split-off energy is given.", "The remaining notes are on the crystal's structure and ground state.", "The crystal's relaxation moved far from the starting structure."]}, "run_times": {"this_property": ["r²SCAN+SOC single point with band energies (22 atoms, 32 k-points, with a search for the band edges over many further k-points): 20 s on 16 vCPUs (Intel Xeon)."]}}